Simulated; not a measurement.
{"formula": "Mg4Rh3Ag", "space_group": "R-3m", "property": "electric field gradients and quadrupole couplings", "method": {"name": "r²SCAN", "program": "dft", "known_error": "In our tests on 74 crystals, 83 quadrupole couplings of various elements lay typically 10% from the measured ones, and within 25% four times in five, though small ones can be far off."}, "notes": ["The gradients are for atoms at rest. Vzz is the tensor's principal value of largest size. A coupling is the size of eQVzz/h, for the isotope's tabulated quadrupole moment Q (Stone, IAEA, INDC(NDS)-0833, 2021). A site's number counts its element's sites in the structure's order."], "caution": "Some of these results are doubtful; see the notes after them.", "structure": {"cell": {"a": 4.43, "c": 21.624}, "sites": [["Mg", "6c", 0, 0, 0.121], ["Mg", "6c", 0, 0, 0.3712], ["Rh", "3a", 0, 0, 0], ["Rh", "6c", 0, 0, 0.2473], ["Ag", "3b", 0, 0, 0.5]], "relaxed_in": "r²SCAN", "starting_structure": "a calculated one from the Alexandria database"}, "values": {"sites": {"Mg1": {"Vzz_1e21_V_per_m2": -0.28, "asymmetry": 0.0, "Vzz_axis": "along c (towards a neighbouring Rh)", "isotope": "25Mg", "quadrupole_coupling_size_MHz": 1.35, "highest_NQR_line_MHz": 0.406}, "Mg2": {"Vzz_1e21_V_per_m2": 0.32, "asymmetry": 0.0, "Vzz_axis": "along c (along its bonds to Ag and Rh)", "isotope": "25Mg", "quadrupole_coupling_size_MHz": 1.55, "highest_NQR_line_MHz": 0.465}, "Rh1": {"Vzz_1e21_V_per_m2": -0.4, "asymmetry": 0.0}, "Rh2": {"Vzz_1e21_V_per_m2": 0.76, "asymmetry": 0.0}, "Ag": {"Vzz_1e21_V_per_m2": 1.62, "asymmetry": 0.0}}}, "ground_state": {"method": "r²SCAN", "program": "dft", "energy_above_hull_meV_per_atom": 3, "magnetic_order": "none"}, "notes_on_the_results": {"notes": ["At Rh1, Rh2 and Ag, a coarser mesh of k-points may change the gradient by up to a quarter, or by 0.04 × 10²¹ V/m² where it is small."]}, "run_times": {"this_property": ["r²SCAN single point with electric field gradients (8 atoms, 4,000 k-points): 16 s on 16 vCPUs (AMD EPYC).", "r²SCAN single point with electric field gradients (8 atoms, 1,568 k-points): 22 s on 4 vCPUs (AMD EPYC).", "Together these used 5.7 vCPU-minutes."]}}